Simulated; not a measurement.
{"formula": "NpOCl4", "space_group": "I4/m", "property": "lattice thermal conductivity", "of": {"temperature_K": 300}, "method": {"name": "the phonons' Boltzmann equation with three-phonon, four-phonon and isotope scattering but none by spins, and wave-like tunnelling between branches, on forces from r²SCAN+rVV10", "program": "The DFT code, phono3py 4.13 and FourPhonon 1.3, with our own scripts for the force constants", "known_error": "In our test of r²SCAN+rVV10 near 300 K on 14 crystals of layers or chains, and none of molecules, it was typically a factor of 1.4 from the measured value, and mostly too high. None of those was a metal or a magnet, or held hydrogen."}, "notes": ["The crystal is taken as perfectly ordered, and any mixing of its elements on one kind of site, as in a solid solution, would usually lower the conductivity, and greatly if their masses differ widely.", "The conductivity is a mean over directions, for the perfect lattice as it is at 0 K, whether or not that survives to this temperature.", "The force constants were fitted to the forces in 76 randomly displaced supercells, with Born charges found by perturbation theory with PBEsol+U, on the crystal as relaxed in that, with a U of 4 eV on Np.", "Across weak bonds the value is the least sure: in three layered crystals, other random supercells moved it by 11 to 24%, and the ratio of the best direction to the worst by up to 37%.", "The strongest bonds set the cubic forces' share, which says little of a loosely held atom.", "The carriers' medians are weighted by the heat that each mode carries, and that of the free path needn't be the product of the other two. These medians follow whichever modes still carry the heat, so more scattering can raise them.", "The carriers' speed along a direction is only its part that way, and the figures that name no direction are of the mean.", "Branches are counted from the lowest at each wavevector.", "The phonons' mesh has 1,666 wavevectors, and a listed mode's share of the heat is that of all its equivalent wavevectors together. The modes nearest Γ also stand for the longer waves that the mesh misses, so their shares, and those of the lowest frequencies, depend on the mesh. The four-phonon rates are sampled at random, so the lifetime and share of a mode that is scattered mostly that way can be far off.", "Tunnelling between branches is in the conductivity, and is left out of the shares of the heat and of the medians.", "The heat capacity and the diffusivity too are the vibrations' alone.", "Np is taken as one isotope, and the defects that radioactive decay leaves in a real crystal, which lower its conductivity, are left out.", "Wavevectors q are in the reciprocal axes of the conventional cell.", "The vibrations are calculated without spin–orbit coupling, which can shift them with such heavy atoms.", "We haven't tested the vibrations of any compound of Np, Pu, Am or Cm against measurement.", "The remaining notes are on the crystal's structure and ground state.", "A partly filled 5f shell has several states in r²SCAN, and a calculation can end in one that is up to 0.1 eV per atom above the lowest, with another gap and another ranking of the magnetic orders.", "The ground state's moments on neptunium are the spins alone, without the orbital moments that spin–orbit coupling brings. The real moments on neptunium, and their order, may be quite different, or they may vanish.", "r²SCAN puts the filled 5f levels of neptunium too high and the empty ones too low, so the real gap may be much wider than r²SCAN's, as it was by 1.5 to 2 eV in our tests of three dioxides.", "With spin–orbit coupling a gap in r²SCAN+rVV10 is usually too narrow, so it needn't be nearer the real one than the gap without.", "r²SCAN+rVV10 can choose the wrong magnetic order, or give one to a crystal that really has none."], "caution": "Some of these results are doubtful; see the notes after them.", "structure": {"cell": {"a": 8.758, "c": 4.047}, "sites": [["Np", "2a", 0, 0, 0], ["O", "2b", 0, 0, 0.5], ["Cl", "8h", 0.0727, 0.2708, 0]], "relaxed_in": "r²SCAN+rVV10", "starting_structure": "a calculated one, made by putting other elements into a structure from the Materials Project or the Crystallography Open Database and relaxing it with the learned potential PET-OMat"}, "values": {"conductivity_W_per_m_K": 2.1, "conductivity_by_axis_W_per_m_K": {"a": 0.65, "b": 0.65, "c": 5.0}, "isotopically_pure_conductivity_W_per_m_K": 2.1, "conductivity_in_100_nm_grains_W_per_m_K": 1.8, "conductivity_by_axis_within_one_100_nm_grain_W_per_m_K": {"a": 0.55, "b": 0.55, "c": 4.2}, "frequency_below_which_heat_is_carried_in_100_nm_grains_cm-1": {"50%": 62, "90%": 454}, "percent_of_heat_by_the_lowest_three_branches_in_100_nm_grains": 51, "lattice_thermal_diffusivity_mm2_per_s": 1.4, "isochoric_heat_capacity_MJ_per_m3_K": 1.46, "heat_carriers": {"median_free_path_nm": 13, "median_speed_km_per_s": 4.3, "median_lifetime_ps": 3.0, "percent_of_heat_capacity_that_carries_half_the_heat": 2.1}, "heat_carriers_along_the_best_direction": {"median_speed_km_per_s": 4.5, "median_lifetime_ps": 2.9, "percent_of_heat_capacity_that_carries_half_the_heat": 1.3}, "heat_carriers_along_the_worst_direction": {"median_speed_km_per_s": 1.2, "median_lifetime_ps": 5.9, "percent_of_heat_capacity_that_carries_half_the_heat": 0.49}, "frequency_below_which_heat_is_carried_cm-1": {"50%": 49, "90%": 346}, "percent_of_heat_by_frequency_cm-1": {"0 to 100": 65, "100 to 200": 8, "200 to 300": 14, "300 to 400": 4, "400 to 500": 3, "500 to 600": 6, "over 600": 1}, "percent_of_heat_by_branch": {"1": 11, "2": 10, "3": 37, "4": 6, "5": 2, "6": 1, "7 to 18": 35}, "modes_that_carry_the_most_heat": [{"branch": 3, "at": "q = (1/7, 0, 1/17)", "equivalent_wavevectors": 8, "frequency_cm-1": 33, "speed_km_per_s": 6.0, "lifetime_ps": 12, "percent_of_heat": 5.1}, {"branch": 3, "at": "q = (1/7, 1/7, 1/17)", "equivalent_wavevectors": 8, "frequency_cm-1": 35, "speed_km_per_s": 5.8, "lifetime_ps": 12, "percent_of_heat": 4.0}, {"branch": 3, "at": "q = (0, 0, 1/17)", "equivalent_wavevectors": 2, "frequency_cm-1": 32, "speed_km_per_s": 6.2, "lifetime_ps": 22, "percent_of_heat": 2.6}, {"branch": 3, "at": "q = (2/7, 0, 1/17)", "equivalent_wavevectors": 8, "frequency_cm-1": 37, "speed_km_per_s": 5.6, "lifetime_ps": 9.0, "percent_of_heat": 2.5}, {"branch": 3, "at": "q = (1/7, 2/7, 1/17)", "equivalent_wavevectors": 8, "frequency_cm-1": 38, "speed_km_per_s": 5.4, "lifetime_ps": 7.5, "percent_of_heat": 1.9}, {"branch": 3, "at": "q = (2/7, 1/7, 1/17)", "equivalent_wavevectors": 8, "frequency_cm-1": 38, "speed_km_per_s": 5.5, "lifetime_ps": 6.6, "percent_of_heat": 1.7}, {"branch": 18, "at": "q = (1/7, 0, 1/17)", "equivalent_wavevectors": 8, "frequency_cm-1": 569, "speed_km_per_s": 34, "lifetime_ps": 0.3, "percent_of_heat": 1.6}, {"branch": 3, "at": "q = (3/7, 0, 1/17)", "equivalent_wavevectors": 8, "frequency_cm-1": 42, "speed_km_per_s": 5.1, "lifetime_ps": 6.6, "percent_of_heat": 1.4}], "heat_capacity_weighted_anharmonic_linewidth_percent_of_frequency": 4.6, "that_linewidth_without_four_phonon_scattering_percent": 2.9, "cubic_forces_at_classical_thermal_displacements_percent_of_harmonic": 19, "four_phonon_percent_of_heat_carrying_phonons_scattering": 23, "tunnelling_percent_of_conductivity": 4}, "ground_state": {"method": "r²SCAN+rVV10", "program": "dft", "energy_above_hull_meV_per_atom": 25, "magnetic_order": "antiferromagnetic"}, "notes_on_the_results": {"notes": ["The forces are those of the antiferromagnetic state that was calculated, at 0 K. Its spins then have less symmetry than the crystal, so the fit averages the force constants over their domains, and misses the harmonic forces by 1.5%. Heat that the spins carry is left out, and so is their scattering of phonons. That scattering would lower the lattice's part, above all where the spins are disordered. In our test at 300 K, MnF₂, MnO and MnTe, and NiO and Fe₂O₃ with a U, came out at 0.7 to 1.4 times their measured conductivities, but Cr₂O₃ at 3.4 times.", "The conductivity would be 43% higher without four-phonon scattering, and 12% lower in the relaxation-time approximation.", "Our own correction for the longest sound waves, which phono3py's mesh samples poorly, gives 7% of the conductivity.", "The grains' walls are taken to scatter every phonon. The conductivity in grains includes 0.08 W/(m K) of tunnelling, which was calculated again with the walls' scattering added to the modes' widths. The values by axis within one grain include tunnelling.", "Tunnelling isn't calculated again for the mean values without four-phonon scattering and with one isotope of each element, but is held at 0.08 W/(m K).", "By the fitted force constants, the lowest optical mode at Γ is 70 cm⁻¹, moving the atoms mostly perpendicular to c, with 100% of its kinetic energy on Cl; and the lowest mode of the waves that double the cell, at q = (1/2, 1/2, 0), is 20 cm⁻¹, moving the atoms mostly perpendicular to c, with 64% of its kinetic energy on Np and 32% on Cl. Under 40 cm⁻¹ the fit can be off by tens of cm⁻¹, and can hide a weak instability. A mode can be low because its atoms are heavy, so these shares needn't show which atom is held most loosely.", "At 300 K its phonons are strongly damped. Heat then also shifts their frequencies, which is left out, and can change the value by a third or more.", "A separate calculation of its harmonic spectrum, by frozen waves, found no imaginary mode at its own wavevectors.", "The remaining notes are on the crystal's structure and ground state.", "The crystal's relaxation moved far from the starting structure."]}, "run_times": {"this_property": ["Drawing of randomly displaced supercells: 1 s on 4 vCPUs (AMD EPYC).", "r²SCAN+rVV10 single point, 80 runs (spin-polarised): from 1.7 min (36 atoms, 6 k-points) to 17 min (60 atoms, 9 k-points) on 16 vCPUs, summing to 7.5 h.", "PBEsol+U single point, 4 runs (12 atoms, spin-polarised): from 13 s (18 k-points, light settings) to 39 s (36 k-points) on 4 vCPUs (Intel Xeon), summing to 1.7 min.", "PBEsol+U search for the lowest filling of the orbitals, 2 runs (12 atoms, 12 k-points, spin-polarised, light settings): 16 to 19 s each on 4 vCPUs (Intel Xeon).", "PBEsol+U relaxation, 2 runs (12 atoms, spin-polarised): 45 s (128 k-points, 2 steps) and 2.9 min (36 k-points, 15 steps) on 16 vCPUs (Intel Xeon).", "PBEsol+U single point with band energies, 2 runs (12 atoms, 128 k-points, spin-polarised): 15 s (bands at 38 k-points) and 19 s (bands at 76 k-points) on 16 vCPUs (AMD EPYC).", "PBEsol+U DFPT permittivity and Born charges with their ground state (12 atoms, 75 k-points, 144-point k-mesh for the field's response in a reduced basis, 384-point k-mesh for the sum of the electric susceptibility, spin-polarised): 5.7 min on 16 vCPUs (Intel Xeon).", "phono3py and FourPhonon, phonon Boltzmann transport with three-phonon scattering and randomly sampled four-phonon processes, after a fit of force constants to given forces (6 atoms, 1,666 three-phonon q-points): 2.1 min on 16 vCPUs (Intel Xeon).", "Together these used 123 vCPU-hours."]}}